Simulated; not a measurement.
{"formula": "RbKThBr6", "space_group": "P-31c", "property": "spin–orbit splittings at the band edges", "method": {"name": "r²SCAN with spin–orbit coupling", "program": "dft", "known_error": "In our tests on 11 semiconductors with no atom heavier than tellurium, r²SCAN's split-off energies were typically 5% under the measured ones (in Carrier and Wei, arXiv:cond-mat/0403409), while its gaps are usually too narrow, and its spin splittings have had only one test against measurement (Sakano et al., arXiv:1205.3005)."}, "notes": ["The bands, and so the gap, were made self-consistent with spin–orbit coupling, with no atom moved.", "The crystal has an inversion, which with time reversal keeps every level twofold, so no band's spins are split.", "Coordinates of k are in the reciprocal axes of the conventional cell.", "The remaining notes are on the crystal's structure and ground state.", "The gap of a halide in r²SCAN+rVV10 is typically 25 to 35% too narrow, by our tests.", "With spin–orbit coupling a gap in r²SCAN+rVV10 is usually too narrow, so it needn't be nearer the real one than the gap without."], "values": {"r²SCAN_gap_without_the_coupling_eV": 4.5, "r²SCAN_gap_with_the_coupling_eV": 4.37, "valence_top_at": "near k = (0.67, −0.33, 0.33)", "conduction_bottom_at": "Γ", "valence_spin_splitting_meV": 0, "valence_spin_splitting_coefficient_α_eV_Å": 0, "conduction_spin_splitting_meV": 0, "conduction_spin_splitting_coefficient_α_eV_Å": 0}, "structure": {"cell": {"a": 8.076, "c": 13.134}, "sites": [["Rb", "2b", 0, 0, 0], ["K", "2c", "1/3", "2/3", 0.25], ["Th", "2d", "2/3", "1/3", 0.25], ["Br", "12i", 0.0385, 0.384, 0.6261]], "relaxed_in": "r²SCAN+rVV10", "starting_structure": "a calculated one from the Alexandria database"}, "ground_state": {"method": "r²SCAN+rVV10", "program": "dft", "energy_above_hull_meV_per_atom": 46, "magnetic_order": "none"}, "notes_on_the_results": {"notes": ["Without the coupling, neither edge is a threefold level that lies clear of the other bands, so no split-off energy is given."]}, "run_times": {"this_property": ["r²SCAN single point, 2 runs (18 atoms): 20 s (18 k-points) and 28 s (75 k-points) on 4 vCPUs (Intel Xeon).", "r²SCAN single point with band energies, 2 runs (18 atoms, 18 k-points): 11 s (bands at 24 k-points) and 15 s (bands at 34 k-points) on 16 vCPUs (Intel Xeon).", "r²SCAN+SOC single point with band energies (18 atoms, 18 k-points, with a search for the band edges over many further k-points): 10 s on 16 vCPUs (AMD EPYC).", "Together these used 13 vCPU-minutes."]}}